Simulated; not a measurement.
{"formula": "Ca2Ni7", "space_group": "R-3m", "property": "core-level shift in X-ray photoemission", "of": {"line": "Ca 2p", "reference": "calcium, in space group 225"}, "method": {"name": "r²SCAN without spin–orbit coupling, with a core electron lifted to the Fermi level on one atom in a supercell of 72 atoms, and the valence electrons relaxed (ΔSCF). Our own script subtracts the reference crystal's result", "program": "VASP 6.6.1", "known_error": "Our only tests on magnets were ten lines of Fe, Co, Ni, NiO, Co₃Sn₂S₂, CuBi₂O₄ and VN (to which r²SCAN gives moments), of which divalent Cu's lay 1.5 eV below the measured one, and the others from 0.7 below to 0.4 above, while in ionic oxides without moments most lines were about 1 eV too high."}, "notes": ["The sites of Ca are numbered as the structure lists them, and a value without a site is the mean over its atoms.", "A positive shift is a higher binding energy than the reference's. The initial-state part is from the level's depth in the ground state, and the screening part is positive where the hole is screened less well than in the reference. Satellites, vibrations and surfaces are left out.", "The level's depth is from the crystal's own cell, and the screening part from two runs of the supercell with the same settings, with the hole and without. There the hole's atom is a species of its own, and the others may have softer PAW files.", "The reference was calculated at its measured structure.", "The remaining notes are on the crystal's structure and ground state.", "r²SCAN can give a metal moments that are too large, or that the real one lacks, and can choose the wrong order."], "caution": "The crystal's structure or ground state is in some doubt; see the notes after the results.", "values": {"binding_energy_from_the_fermi_level_eV": 344.44, "binding_energy_shift_eV": -1.76, "initial_state_part_eV": -2.4, "screening_part_eV": 0.63, "binding_energy_from_the_fermi_level_by_site_eV": {"Ca1": 344.32, "Ca2": 344.55}, "binding_energy_shift_by_site_eV": {"Ca1": -1.88, "Ca2": -1.65}, "initial_state_part_by_site_eV": {"Ca1": -2.4, "Ca2": -2.4}, "screening_part_by_site_eV": {"Ca1": 0.51, "Ca2": 0.75}, "counted_from": "the Fermi level", "reference_counted_from": "the Fermi level"}, "structure": {"cell": {"a": 4.935, "c": 35.652}, "sites": [["Ca", "6c", 0, 0, 0.352], ["Ca", "6c", 0, 0, 0.4488], ["Ni", "3a", 0, 0, 0], ["Ni", "6c", 0, 0, 0.1122], ["Ni", "6c", 0, 0, 0.2217], ["Ni", "9d", 0.5, 0, 0.5], ["Ni", "18h", 0.1659, 0.8341, 0.9419]], "relaxed_in": "r²SCAN", "starting_structure": "a calculated one from the Materials Project"}, "ground_state": {"method": "r²SCAN", "program": "our DFT code", "energy_above_hull_meV_per_atom": 0, "magnetic_order": "ferromagnetic", "kind_of_order_is_decided_in_this_method": false}, "notes_on_the_results": {"notes": ["The spins were started in the crystal's ferromagnetic order. The reference, calcium, is calculated with no moments allowed, so any shift includes what the moments themselves do.", "The remaining notes are on the crystal's structure and ground state.", "The magnetic order is undecided, since the lowest states are too close to rank with confidence."]}, "run_times": {"this_property": ["VASP, r²SCAN ground state with its core levels, 2 runs: 11 s (1 atom, 17×17×17 k-mesh) and 21 min (18 atoms, 432 k-points, spin-polarised) on 16 vCPUs (Intel Xeon).", "VASP, r²SCAN ΔSCF core-level binding energy from a ground state and a core-hole run, 3 runs: from 15 min (27 atoms, 3×3×3 k-mesh) to 49 min (72 atoms, 25 k-points, spin-polarised) on 16 vCPUs (AMD EPYC), summing to 1.8 h.", "Together these used 34 vCPU-hours.", "Its runs, timed or not, include those on its reference."]}}